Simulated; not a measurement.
{"material": "amorphous Ga₀.₉Si₀.₁O₁.₅₅ on Si", "family": "amorphous insulators on silicon, germanium and other cubic channels", "design": {"channel": "Si", "host": "Ga", "guest": "Si", "share": 0.1, "nitrogen": 0}, "what": "one periodic stack of amorphous Ga₀.₉Si₀.₁O₁.₅₅ and Si(001), with two interfaces", "formula": "Ga48O98Si93", "method": "A stack is periodic, with two abrupt interfaces on Si(001), and has no native oxide, interlayer, hydrogen or fixed charge. The insulator has just enough extra anions to take the electrons of the faces' cut bonds. The insulator was melted and quenched between the faces by the learned potential PET-MAD, with every mass set to 25 u, under restraints that keep the channel whole, its back bonds free of anions, the anions apart and the film unpolarised. Then r²SCAN relaxed it for up to about eight steps at one k-point, with the channel's inner planes held, and lined up the two sides by the potentials at their atoms. The insulator's edges are medians over 6 cells of the glass alone, which PET-MAD quenched and r²SCAN relaxed. They are from PBE0 with 1/ε∞ of exact exchange, in one snapshot of PET-MAD's zero-point and 300 K vibrations. The channel's edges are HSE06's at r²SCAN's lattice, with the valence edge raised as spin–orbit coupling raises r²SCAN's. The code is our DFT code, but for the channel's lattice and spin–orbit shift and the glass's ε∞, which are VASP's.", "check_against_measurements": {"summary": "This method failed its check, against internal photoemission from one group on 12 channels and photoemission from seven groups on silicon. Between channels, a change in the insulator's conduction edge over the channel's valence edge was 0.68 eV off (root mean square), where 0.5 was allowed and predicting no change gives 0.70. A change of insulator was 0.69 eV off for electrons, against 0.64, and 0.87 for holes, against 0.92. Without silica, both were about twice as far off as predicting no change. Against internal photoemission, the conduction edges of insulators other than silica lay 0.5 eV too low on silicon, on average, and 0.5 eV too high on germanium. Barriers for holes were 0.7 eV too high on average, and Al₂O₃'s and HfO₂'s on silicon 0.9 to 2.3 eV too high. Nine of the alloy channels weren't compared, SiGe among them. The channel's gap, which the barrier for electrons subtracts, is unchecked, as are the density, the permittivity and the bonds.", "properties": {}}, "caveats": ["The potential feels no long-range field, and it sets where the ions near the interface end up, and so the interface's dipole. Melting eight pairs again in r²SCAN moved their mean barriers by up to 0.7 eV, and the standard errors leave that out.", "A stack has a gap if r²SCAN gives it over 0.3 eV at its one k-point. The others are averaged in, and the mean is unsound if they are the majority.", "By our own rule, a cell is partly crystallised if its cations' strongest Bragg peak is over half a perfect crystal's. Glassy ones have 0.15 to 0.4 of it, and some lie between.", "The hybrid's gaps of these glasses can miss those of real films by about 2 eV either way. Silica's is 9.9 eV against a measured 8.9 (Afanas'ev and Stesmans, 2000)."], "this_stack": {"electron_barrier_ev": null, "hole_barrier_ev": null, "r2scan_gap_at_one_k_point_ev": 0.05}, "mean_of_all_stacks": {"electron_barrier_ev": null, "hole_barrier_ev": null, "percent_with_a_gap": 0.0}, "partly_crystallised": false, "strongest_bragg_peak_of_the_cations": 0.223, "mean_atom_of_the_channel_faces": {"bonds_to_insulator_anions": 2.0, "bonds_to_insulator_cations": 0.0, "bonds_along_the_face": 0.0, "share_with_under_four_bonds": 0.0}, "largest_force_left_ev_angstrom": 0.078, "quench_ps": 15.3, "structure_from_learned_potential": {"lattice_angstrom": [[10.88, 0.0, 0.0], [0.0, 10.88, 0.0], [0.0, 0.0, 32.989]], "sites_fractional": [["Si", 0.0335, 0.0201, 0.4189], ["Si", 0.2388, 0.2281, 0.4105], ["Si", 0.9729, 0.4774, 0.4137], ["Si", 0.2818, 0.7481, 0.4153], ["Si", 0.4655, 0.9767, 0.412], ["Si", 0.7749, 0.2613, 0.4123], ["Si", 0.5356, 0.5242, 0.4115], ["Si", 0.7406, 0.7342, 0.4133], ["Si", 0.1256, 0.376, 0.3734], ["Si", 0.3703, 0.1174, 0.3679], ["Si", 0.1294, 0.8653, 0.3767], ["Si", 0.3862, 0.6215, 0.3697], ["Si", 0.6309, 0.3703, 0.3716], ["Si", 0.8863, 0.1191, 0.3734], ["Si", 0.627, 0.8797, 0.3742], ["Si", 0.8762, 0.6228, 0.3708], ["Si", 0.0021, 0.2507, 0.3306], ["Si", 0.243, 0.9917, 0.3297], ["Si", 0.0026, 0.7513, 0.3316], ["Si", 0.2508, 0.4998, 0.3311], ["Si", 0.5001, 0.2489, 0.3305], ["Si", 0.7529, 0.0016, 0.3318], ["Si", 0.5056, 0.7535, 0.33], ["Si", 0.7493, 0.4991, 0.3294], ["Si", 0.125, 0.125, 0.2886], ["Si", 0.375, 0.375, 0.2886], ["Si", 0.125, 0.625, 0.2886], ["Si", 0.375, 0.875, 0.2886], ["Si", 0.625, 0.125, 0.2886], ["Si", 0.875, 0.375, 0.2886], ["Si", 0.625, 0.625, 0.2886], ["Si", 0.875, 0.875, 0.2886], ["Si", 0.0, 0.0, 0.2473], ["Si", 0.25, 0.25, 0.2473], ["Si", 0.0, 0.5, 0.2473], ["Si", 0.25, 0.75, 0.2473], ["Si", 0.5, 0.0, 0.2473], ["Si", 0.75, 0.25, 0.2473], ["Si", 0.5, 0.5, 0.2473], ["Si", 0.75, 0.75, 0.2473], ["Si", 0.125, 0.375, 0.2061], ["Si", 0.375, 0.125, 0.2061], ["Si", 0.125, 0.875, 0.2061], ["Si", 0.375, 0.625, 0.2061], ["Si", 0.625, 0.375, 0.2061], ["Si", 0.875, 0.125, 0.2061], ["Si", 0.625, 0.875, 0.2061], ["Si", 0.875, 0.625, 0.2061], ["Si", 0.0, 0.25, 0.1649], ["Si", 0.25, 0.0, 0.1649], ["Si", 0.0, 0.75, 0.1649], ["Si", 0.25, 0.5, 0.1649], ["Si", 0.5, 0.25, 0.1649], ["Si", 0.75, 0.0, 0.1649], ["Si", 0.5, 0.75, 0.1649], ["Si", 0.75, 0.5, 0.1649], ["Si", 0.125, 0.125, 0.1237], ["Si", 0.375, 0.375, 0.1237], ["Si", 0.125, 0.625, 0.1237], ["Si", 0.375, 0.875, 0.1237], ["Si", 0.625, 0.125, 0.1237], ["Si", 0.875, 0.375, 0.1237], ["Si", 0.625, 0.625, 0.1237], ["Si", 0.875, 0.875, 0.1237], ["Si", 1.0, 0.0, 0.0804], ["Si", 0.2477, 0.2533, 0.0814], ["Si", 0.0048, 0.4976, 0.0795], ["Si", 0.2453, 0.7524, 0.0824], ["Si", 0.5029, 0.9969, 0.0861], ["Si", 0.755, 0.2482, 0.0823], ["Si", 0.5017, 0.4993, 0.0816], ["Si", 0.7536, 0.7463, 0.0814], ["Si", 0.1338, 0.3746, 0.0343], ["Si", 0.3822, 0.1233, 0.0472], ["Si", 0.1226, 0.875, 0.038], ["Si", 0.3733, 0.6279, 0.0428], ["Si", 0.6333, 0.3757, 0.0415], ["Si", 0.8774, 0.1251, 0.038], ["Si", 0.6234, 0.8755, 0.0445], ["Si", 0.879, 0.6252, 0.0378], ["Si", 0.981, 0.2693, 0.9942], ["Si", 0.2774, 0.989, 0.005], ["Si", 0.0227, 0.7268, 0.994], ["Si", 0.2453, 0.5303, 0.995], ["Si", 0.5274, 0.2221, 0.0066], ["Si", 0.726, 0.0124, 0.0019], ["Si", 0.4747, 0.777, 0.0043], ["Si", 0.7737, 0.4787, 0.9977], ["O", 0.8852, 0.1707, 0.8228], ["O", 0.0609, 0.7475, 0.4986], ["Ga", 0.9217, 0.9844, 0.7064], ["Ga", 0.9221, 0.6591, 0.4859], ["Ga", 0.8543, 0.9415, 0.5914], ["O", 0.8023, 0.7728, 0.4595], ["O", 0.5018, 0.1304, 0.584], ["Ga", 0.0697, 0.3728, 0.6355], ["O", 0.2955, 0.7125, 0.5435], ["Ga", 0.8641, 0.5248, 0.6477], ["Ga", 0.7633, 0.9154, 0.91], ["O", 0.1876, 0.6353, 0.7037], ["O", 0.021, 0.5457, 0.6226], ["O", 0.4962, 0.4809, 0.4556], ["Ga", 0.5601, 0.7202, 0.8537], ["O", 0.9827, 0.7558, 0.9472], ["O", 0.923, 0.3842, 0.6701], ["O", 0.3167, 0.0054, 0.8207], ["O", 0.3492, 0.2515, 0.6554], ["Ga", 0.395, 0.1151, 0.6265], ["O", 0.9547, 0.3357, 0.5829], ["Ga", 0.388, 0.9813, 0.7086], ["Ga", 0.1281, 0.1095, 0.5856], ["Si", 0.8473, 0.2269, 0.5887], ["O", 0.1413, 0.1149, 0.883], ["O", 0.4584, 0.2829, 0.9684], ["Ga", 0.6083, 0.5555, 0.7755], ["O", 0.7228, 0.5298, 0.9552], ["Ga", 0.7349, 0.8707, 0.504], ["O", 0.5506, 0.6054, 0.5794], ["O", 0.4922, 0.0417, 0.668], ["O", 0.1212, 0.2181, 0.7972], ["O", 0.0102, 0.8276, 0.7177], ["Si", 0.1024, 0.2419, 0.9074], ["O", 0.775, 0.9328, 0.9648], ["O", 0.4407, 0.8762, 0.5724], ["O", 0.7895, 0.2137, 0.6337], ["O", 0.0339, 0.3298, 0.8738], ["O", 0.883, 0.3002, 0.7444], ["O", 0.7688, 0.0854, 0.6998], ["O", 0.6369, 0.6309, 0.4228], ["Ga", 0.5878, 0.7901, 0.7281], ["O", 0.1368, 0.1272, 0.4252], ["Ga", 0.9298, 0.4981, 0.5651], ["O", 0.2466, 0.4736, 0.8518], ["O", 0.3101, 0.8306, 0.6941], ["O", 0.1297, 0.9491, 0.5557], ["Ga", 0.3992, 0.2217, 0.9232], ["O", 0.9832, 0.5332, 0.739], ["O", 0.4723, 0.901, 0.7518], ["Ga", 0.1511, 0.488, 0.7261], ["O", 0.7582, 0.4991, 0.7618], ["O", 0.6244, 0.1185, 0.9892], ["Ga", 0.1903, 0.1929, 0.6839], ["O", 0.5248, 0.7148, 0.9643], ["O", 0.6437, 0.8486, 0.6785], ["Si", 0.8893, 0.4377, 0.763], ["Ga", 0.8891, 0.0037, 0.8217], ["Ga", 0.9087, 0.6949, 0.7315], ["O", 0.2619, 0.0165, 0.6143], ["O", 0.6908, 0.9841, 0.6065], ["O", 0.3752, 0.8828, 0.9897], ["O", 0.2579, 0.0789, 0.7173], ["O", 0.6774, 0.7698, 0.8967], ["Ga", 0.9768, 0.1727, 0.7655], ["Si", 0.7822, 0.7692, 0.7983], ["O", 0.6738, 0.0477, 0.891], ["O", 0.2105, 0.2121, 0.5519], ["Ga", 0.5695, 0.9841, 0.5668], ["O", 0.0531, 0.9534, 0.8247], ["O", 0.011, 0.1402, 0.7055], ["Ga", 0.2374, 0.0038, 0.9146], ["O", 0.2161, 0.469, 0.7779], ["Si", 0.0275, 0.8135, 0.9035], ["Ga", 0.1985, 0.6256, 0.5043], ["Ga", 0.4007, 0.374, 0.4812], ["O", 0.0207, 0.2238, 0.9476], ["Ga", 0.7104, 0.647, 0.5679], ["Ga", 0.7825, 0.787, 0.6529], ["Ga", 0.0705, 0.7849, 0.8172], ["O", 0.83, 0.651, 0.6827], ["O", 0.7852, 0.5154, 0.5996], ["O", 0.8729, 0.3698, 0.4246], ["Ga", 0.2761, 0.359, 0.5582], ["O", 0.725, 0.1976, 0.4528], ["O", 0.8902, 0.9215, 0.6521], ["Ga", 0.872, 0.3168, 0.8487], ["O", 0.2373, 0.298, 0.9188], ["Ga", 0.6627, 0.0209, 0.6617], ["Ga", 0.5659, 0.2777, 0.5628], ["Ga", 0.3738, 0.8573, 0.8005], ["Ga", 0.2675, 0.8704, 0.5812], ["O", 0.169, 0.8596, 0.9093], ["Ga", 0.3466, 0.537, 0.8091], ["O", 0.4991, 0.0468, 0.4527], ["O", 0.0053, 0.5442, 0.4563], ["O", 0.2968, 0.4626, 0.5147], ["O", 0.1609, 0.3655, 0.6901], ["O", 0.2571, 0.6626, 0.4539], ["Ga", 0.1244, 0.3828, 0.8209], ["O", 0.9324, 0.0987, 0.5809], ["O", 0.8351, 0.5895, 0.528], ["O", 0.3749, 0.8633, 0.4259], ["O", 0.2234, 0.4416, 0.6071], ["O", 0.6791, 0.6705, 0.8149], ["O", 0.0406, 0.7153, 0.8662], ["O", 0.4069, 0.6906, 0.8186], ["O", 0.41, 0.547, 0.6624], ["Ga", 0.5982, 0.143, 0.482], ["O", 0.874, 0.8962, 0.5353], ["O", 0.6301, 0.7655, 0.5291], ["O", 0.9239, 0.9179, 0.8925], ["Ga", 0.3145, 0.4489, 0.9023], ["O", 0.8765, 0.3742, 0.9858], ["O", 0.5385, 0.5779, 0.8861], ["Ga", 0.1741, 0.7929, 0.7263], ["O", 0.802, 0.7646, 0.599], ["O", 0.9911, 0.981, 0.4637], ["O", 0.7709, 0.8888, 0.8256], ["O", 0.9255, 0.7207, 0.7916], ["O", 0.6487, 0.0158, 0.5175], ["O", 0.7326, 0.3824, 0.8647], ["O", 0.2049, 0.7866, 0.7816], ["O", 0.0882, 0.555, 0.546], ["O", 0.9132, 0.0164, 0.7638], ["Ga", 0.8658, 0.2275, 0.6837], ["O", 0.3113, 0.2796, 0.4485], ["Ga", 0.5286, 0.0036, 0.8739], ["Ga", 0.4686, 0.7168, 0.5506], ["O", 0.129, 0.6228, 0.9896], ["Ga", 0.377, 0.4086, 0.6358], ["O", 0.4478, 0.3441, 0.8865], ["O", 0.3969, 0.0659, 0.9019], ["O", 0.5067, 0.4598, 0.8087], ["O", 0.4386, 0.3682, 0.5843], ["O", 0.9539, 0.4209, 0.8084], ["Ga", 0.1709, 0.0754, 0.8249], ["Ga", 0.6306, 0.6428, 0.931], ["O", 0.2309, 0.735, 0.6192], ["O", 0.2368, 0.0687, 0.9652], ["O", 0.1047, 0.2043, 0.634], ["O", 0.3096, 0.5201, 0.9507], ["Ga", 0.3138, 0.6784, 0.6662], ["O", 0.5039, 0.8759, 0.8418], ["O", 0.7531, 0.7835, 0.7495], ["Ga", 0.1617, 0.6023, 0.5936], ["Ga", 0.5762, 0.4259, 0.8614], ["Ga", 0.0311, 0.9086, 0.5117], ["O", 0.5271, 0.6394, 0.7378], ["O", 0.7318, 0.2551, 0.5585], ["O", 0.5131, 0.2675, 0.5087]]}, "structure_after_r2scan": {"lattice_angstrom": [[10.88, 0.0, 0.0], [0.0, 10.88, 0.0], [0.0, 0.0, 32.989]], "sites_fractional": [["Si", 0.0291, 0.0211, 0.4176], ["Si", 0.2346, 0.2273, 0.41], ["Si", 0.9699, 0.4788, 0.4134], ["Si", 0.2765, 0.7514, 0.4142], ["Si", 0.4625, 0.9763, 0.4107], ["Si", 0.7713, 0.2641, 0.4125], ["Si", 0.529, 0.5261, 0.4116], ["Si", 0.7338, 0.7345, 0.4118], ["Si", 0.1239, 0.3777, 0.3739], ["Si", 0.3679, 0.1187, 0.3676], ["Si", 0.126, 0.8673, 0.3763], ["Si", 0.3821, 0.623, 0.3697], ["Si", 0.6259, 0.3714, 0.3724], ["Si", 0.882, 0.1208, 0.3737], ["Si", 0.6241, 0.8806, 0.3735], ["Si", 0.8742, 0.6243, 0.3709], ["Si", 0.0012, 0.2507, 0.331], ["Si", 0.2423, 0.9917, 0.3296], ["Si", 0.0014, 0.7511, 0.3313], ["Si", 0.2497, 0.4992, 0.3308], ["Si", 0.4991, 0.2485, 0.3304], ["Si", 0.7522, 0.0017, 0.3314], ["Si", 0.5038, 0.7524, 0.3298], ["Si", 0.7473, 0.4983, 0.3299], ["Si", 0.125, 0.125, 0.2886], ["Si", 0.375, 0.375, 0.2886], ["Si", 0.125, 0.625, 0.2886], ["Si", 0.375, 0.875, 0.2886], ["Si", 0.625, 0.125, 0.2886], ["Si", 0.875, 0.375, 0.2886], ["Si", 0.625, 0.625, 0.2886], ["Si", 0.875, 0.875, 0.2886], ["Si", 0.0, 0.0, 0.2473], ["Si", 0.25, 0.25, 0.2473], ["Si", 0.0, 0.5, 0.2473], ["Si", 0.25, 0.75, 0.2473], ["Si", 0.5, 0.0, 0.2473], ["Si", 0.75, 0.25, 0.2473], ["Si", 0.5, 0.5, 0.2473], ["Si", 0.75, 0.75, 0.2473], ["Si", 0.125, 0.375, 0.2061], ["Si", 0.375, 0.125, 0.2061], ["Si", 0.125, 0.875, 0.2061], ["Si", 0.375, 0.625, 0.2061], ["Si", 0.625, 0.375, 0.2061], ["Si", 0.875, 0.125, 0.2061], ["Si", 0.625, 0.875, 0.2061], ["Si", 0.875, 0.625, 0.2061], ["Si", 0.0, 0.25, 0.1649], ["Si", 0.25, 0.0, 0.1649], ["Si", 0.0, 0.75, 0.1649], ["Si", 0.25, 0.5, 0.1649], ["Si", 0.5, 0.25, 0.1649], ["Si", 0.75, 0.0, 0.1649], ["Si", 0.5, 0.75, 0.1649], ["Si", 0.75, 0.5, 0.1649], ["Si", 0.125, 0.125, 0.1237], ["Si", 0.375, 0.375, 0.1237], ["Si", 0.125, 0.625, 0.1237], ["Si", 0.375, 0.875, 0.1237], ["Si", 0.625, 0.125, 0.1237], ["Si", 0.875, 0.375, 0.1237], ["Si", 0.625, 0.625, 0.1237], ["Si", 0.875, 0.875, 0.1237], ["Si", 0.9987, 0.0009, 0.0806], ["Si", 0.2468, 0.2548, 0.0815], ["Si", 0.0035, 0.4994, 0.0793], ["Si", 0.2446, 0.7528, 0.0822], ["Si", 0.5021, 0.9974, 0.0859], ["Si", 0.7533, 0.2496, 0.0824], ["Si", 0.4997, 0.5009, 0.0815], ["Si", 0.7518, 0.7479, 0.0813], ["Si", 0.1317, 0.3763, 0.0339], ["Si", 0.3813, 0.1258, 0.0472], ["Si", 0.1211, 0.877, 0.0377], ["Si", 0.3719, 0.6294, 0.0417], ["Si", 0.6313, 0.3775, 0.0413], ["Si", 0.8755, 0.1261, 0.0383], ["Si", 0.6216, 0.8757, 0.0436], ["Si", 0.8772, 0.6279, 0.0373], ["Si", 0.9771, 0.2709, 0.9953], ["Si", 0.2766, 0.9916, 0.0057], ["Si", 0.0204, 0.7307, 0.9938], ["Si", 0.2392, 0.5337, 0.9952], ["Si", 0.5265, 0.2233, 0.0066], ["Si", 0.7237, 0.0156, 0.0024], ["Si", 0.4716, 0.7798, 0.0034], ["Si", 0.7725, 0.4795, 0.9981], ["O", 0.8801, 0.1651, 0.8255], ["O", 0.0471, 0.7461, 0.5], ["Ga", 0.9101, 0.9802, 0.7088], ["Ga", 0.9097, 0.6603, 0.4842], ["Ga", 0.8407, 0.9412, 0.591], ["O", 0.7919, 0.7757, 0.459], ["O", 0.486, 0.1279, 0.5827], ["Ga", 0.0567, 0.3687, 0.6383], ["O", 0.2876, 0.7212, 0.5397], ["Ga", 0.8549, 0.5216, 0.6484], ["Ga", 0.7541, 0.9165, 0.9109], ["O", 0.1814, 0.6321, 0.7043], ["O", 0.0189, 0.5433, 0.6332], ["O", 0.4834, 0.4895, 0.4562], ["Ga", 0.5559, 0.7213, 0.8547], ["O", 0.9749, 0.7672, 0.9473], ["O", 0.9043, 0.3775, 0.671], ["O", 0.3128, 0.0062, 0.8183], ["O", 0.3353, 0.2477, 0.6547], ["Ga", 0.3826, 0.1113, 0.6263], ["O", 0.9378, 0.336, 0.5842], ["Ga", 0.3787, 0.9769, 0.7081], ["Ga", 0.115, 0.1065, 0.5857], ["Si", 0.8315, 0.2253, 0.59], ["O", 0.136, 0.115, 0.8834], ["O", 0.4563, 0.2853, 0.9685], ["Ga", 0.6002, 0.5543, 0.7761], ["O", 0.7194, 0.5306, 0.9554], ["Ga", 0.7248, 0.8775, 0.5025], ["O", 0.5423, 0.6011, 0.5746], ["O", 0.4816, 0.04, 0.6676], ["O", 0.1131, 0.2162, 0.7979], ["O", 0.0007, 0.8222, 0.7171], ["Si", 0.0952, 0.2406, 0.9085], ["O", 0.7746, 0.939, 0.9643], ["O", 0.4304, 0.8734, 0.5741], ["O", 0.7753, 0.2081, 0.6351], ["O", 0.0262, 0.3284, 0.8749], ["O", 0.8717, 0.2946, 0.7465], ["O", 0.7552, 0.0807, 0.7012], ["O", 0.633, 0.6302, 0.423], ["Ga", 0.5794, 0.7876, 0.7277], ["O", 0.1329, 0.1268, 0.4253], ["Ga", 0.9095, 0.4904, 0.561], ["O", 0.2381, 0.4732, 0.8523], ["O", 0.2999, 0.8283, 0.6926], ["O", 0.1163, 0.9476, 0.5554], ["Ga", 0.3904, 0.223, 0.9247], ["O", 0.9741, 0.5282, 0.7392], ["O", 0.4626, 0.8967, 0.7512], ["Ga", 0.1425, 0.4853, 0.7266], ["O", 0.7505, 0.4981, 0.7618], ["O", 0.622, 0.12, 0.9881], ["Ga", 0.1738, 0.1865, 0.6847], ["O", 0.5177, 0.7242, 0.9613], ["O", 0.6318, 0.8455, 0.6777], ["Si", 0.8804, 0.4337, 0.7638], ["Ga", 0.887, 0.9978, 0.8293], ["Ga", 0.8992, 0.69, 0.7314], ["O", 0.2494, 0.0136, 0.6133], ["O", 0.6778, 0.9844, 0.6059], ["O", 0.3729, 0.8867, 0.9887], ["O", 0.2459, 0.0715, 0.7163], ["O", 0.6754, 0.7692, 0.8968], ["Ga", 0.9633, 0.1666, 0.7689], ["Si", 0.7745, 0.7708, 0.7977], ["O", 0.6686, 0.0476, 0.8891], ["O", 0.1893, 0.2119, 0.5512], ["Ga", 0.5576, 0.9824, 0.5657], ["O", 0.0513, 0.9513, 0.8243], ["O", 0.9986, 0.1357, 0.706], ["Ga", 0.2329, 0.0046, 0.9158], ["O", 0.2088, 0.4656, 0.7781], ["Si", 0.02, 0.8179, 0.9029], ["Ga", 0.1861, 0.6296, 0.5035], ["Ga", 0.3888, 0.3797, 0.4803], ["O", 0.0148, 0.2197, 0.9486], ["Ga", 0.701, 0.6507, 0.566], ["Ga", 0.7725, 0.7841, 0.653], ["Ga", 0.0635, 0.7824, 0.8169], ["O", 0.8164, 0.648, 0.683], ["O", 0.7818, 0.523, 0.599], ["O", 0.8709, 0.371, 0.4246], ["Ga", 0.2567, 0.3583, 0.5568], ["O", 0.7213, 0.2051, 0.4541], ["O", 0.8759, 0.9208, 0.6531], ["Ga", 0.8656, 0.3141, 0.8503], ["O", 0.2292, 0.2989, 0.9195], ["Ga", 0.6527, 0.0182, 0.6615], ["Ga", 0.5489, 0.276, 0.5618], ["Ga", 0.3675, 0.8548, 0.8007], ["Ga", 0.2554, 0.8669, 0.5796], ["O", 0.1617, 0.8635, 0.9067], ["Ga", 0.338, 0.5357, 0.8096], ["O", 0.4997, 0.0457, 0.4514], ["O", 0.9987, 0.5449, 0.457], ["O", 0.2765, 0.4637, 0.5136], ["O", 0.1472, 0.3592, 0.6915], ["O", 0.2438, 0.6679, 0.4529], ["Ga", 0.1172, 0.3805, 0.8215], ["O", 0.9173, 0.0987, 0.5814], ["O", 0.8182, 0.5871, 0.5251], ["O", 0.3717, 0.8642, 0.4257], ["O", 0.206, 0.4357, 0.6065], ["O", 0.67, 0.6728, 0.8141], ["O", 0.0282, 0.7175, 0.8662], ["O", 0.4004, 0.6889, 0.8185], ["O", 0.3958, 0.5433, 0.6601], ["Ga", 0.5905, 0.1483, 0.4807], ["O", 0.8626, 0.8991, 0.5346], ["O", 0.6202, 0.7766, 0.53], ["O", 0.9145, 0.9234, 0.8898], ["Ga", 0.3055, 0.4496, 0.9031], ["O", 0.8748, 0.376, 0.9845], ["O", 0.5361, 0.5784, 0.8863], ["Ga", 0.1656, 0.7908, 0.7261], ["O", 0.7912, 0.7666, 0.5986], ["O", 0.9832, 0.9799, 0.4624], ["O", 0.7622, 0.8894, 0.825], ["O", 0.9169, 0.7197, 0.7911], ["O", 0.6392, 0.0215, 0.5174], ["O", 0.722, 0.3769, 0.8619], ["O", 0.1975, 0.7833, 0.7814], ["O", 0.0676, 0.5561, 0.549], ["O", 0.9046, 0.0105, 0.7658], ["Ga", 0.8522, 0.2214, 0.6857], ["O", 0.3076, 0.2764, 0.4486], ["Ga", 0.5211, 0.0057, 0.8737], ["Ga", 0.4581, 0.7188, 0.5491], ["O", 0.125, 0.6267, 0.9852], ["Ga", 0.3604, 0.404, 0.6344], ["O", 0.438, 0.3446, 0.8868], ["O", 0.3897, 0.0693, 0.9009], ["O", 0.4983, 0.4592, 0.8091], ["O", 0.4204, 0.3661, 0.5826], ["O", 0.9459, 0.4175, 0.809], ["Ga", 0.1671, 0.0746, 0.8256], ["Ga", 0.6265, 0.643, 0.9319], ["O", 0.2199, 0.7297, 0.6173], ["O", 0.2364, 0.0726, 0.9655], ["O", 0.0907, 0.2004, 0.6343], ["O", 0.3081, 0.5203, 0.9513], ["Ga", 0.3022, 0.6763, 0.6653], ["O", 0.4955, 0.8751, 0.8428], ["O", 0.7449, 0.784, 0.7489], ["Ga", 0.1373, 0.5966, 0.5974], ["Ga", 0.5669, 0.4248, 0.8622], ["Ga", 0.0196, 0.9095, 0.5108], ["O", 0.522, 0.6356, 0.737], ["O", 0.7163, 0.258, 0.5604], ["O", 0.5024, 0.2713, 0.5076]]}, "definitions": "The barrier for holes is the channel's valence edge less the insulator's, and that for electrons is the insulator's conduction edge less the channel's. By our own rule, the glass's valence edge passes over one filled level for every 20 anions, which in oxides usually puts it 0.2 to 0.7 eV under the highest, and with nitrogen can put it further. Its conduction edge passes over up to as many empty levels that are spread over fewer than ten atoms.", "notes_on_the_results": {"why_null": "Most of this design's stacks have no gap, so charge can cross their interfaces and pin the line-up. The mean barriers are left null, as are those of each stack with no gap."}, "run_times": ["r²SCAN and HSE06 on the channel's crystal in our DFT code (8 atoms): 26 s on 16 vCPUs (Intel Xeon).", "melt, quench and vibrations of the glass with PET-MAD, 6 runs (125 atoms): 2,671 to 3,158 s each on 4 vCPUs (AMD EPYC).", "r²SCAN relaxation of the glass in our DFT code, 6 runs (125 atoms): 157 to 601 s each on 16 vCPUs (AMD EPYC, Intel Xeon).", "levels of the glass in our DFT code, once with HSE06 and twice with dielectric-dependent PBE0, 6 runs (125 atoms): 372 to 672 s each on 16 vCPUs (AMD EPYC).", "melt and quench of the insulator on the channel with PET-MAD, 10 runs (239 atoms): 637 to 1,332 s each on 16 vCPUs (AMD EPYC, Intel Xeon).", "r²SCAN relaxation of the stack in our DFT code, 10 runs (239 atoms): 122 to 452 s each on 16 vCPUs (AMD EPYC, Intel Xeon)."]}